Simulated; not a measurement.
{"formula": "TlBa3IrO6", "space_group": "R-3c", "property": "spin–orbit splittings at the band edges", "method": {"name": "r²SCAN with spin–orbit coupling", "program": "dft", "known_error": "In our tests on 11 semiconductors with no atom heavier than tellurium, r²SCAN's split-off energies were typically 5% under the measured ones (in Carrier and Wei, arXiv:cond-mat/0403409), while its gaps are usually too narrow, and its spin splittings have had only one test against measurement (Sakano et al., arXiv:1205.3005)."}, "notes": ["The bands, and so the gap, were made self-consistent with spin–orbit coupling, with no atom moved.", "The crystal has an inversion, which with time reversal keeps every level twofold, so no band's spins are split.", "Coordinates of k are in the reciprocal axes of the conventional cell."], "caution": "The crystal's structure or ground state is in some doubt; see the notes after the results.", "values": {"r²SCAN_gap_without_the_coupling_eV": 0.55, "r²SCAN_gap_with_the_coupling_eV": 0.46, "valence_top_at": "zone-boundary point k = (0, 0.5, 1)", "conduction_bottom_at": "Γ", "valence_spin_splitting_meV": 0, "valence_spin_splitting_coefficient_α_eV_Å": 0, "conduction_spin_splitting_meV": 0, "conduction_spin_splitting_coefficient_α_eV_Å": 0}, "structure": {"cell": {"a": 10.06, "c": 12.36}, "sites": [["Tl", "6a", 0, 0, 0.25], ["Ba", "18e", 0.3624, 0, 0.25], ["Ir", "6b", 0, 0, 0], ["O", "36f", 0.0148, 0.1649, 0.3937]], "relaxed_in": "r²SCAN", "starting_structure": "a guess, made by putting other elements into another crystal's structure, and relaxing or resizing it with learned potentials"}, "ground_state": {"method": "r²SCAN", "program": "dft", "energy_above_hull_meV_per_atom": 0, "magnetic_order": "none"}, "notes_on_the_results": {"notes": ["Without the coupling, neither edge is a threefold level that lies clear of the other bands, so no split-off energy is given.", "The remaining notes are on the crystal's structure and ground state.", "In our tests on compounds of Rh, Ir, Pd, Pt or Au with oxygen or a halogen, so narrow a gap in r²SCAN was typically 45 to 65% narrower than HSE06's, which may itself be too wide."]}, "run_times": {"this_property": ["r²SCAN+SOC single point with band energies (22 atoms, 54 k-points, with a search for the band edges over many further k-points): 19 s on 16 vCPUs (Intel Xeon)."]}}